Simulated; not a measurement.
{"formula": "GdPdSn", "space_group": "Pnma", "property": "magnetic moments under pressure", "method": {"name": "r²SCAN, from cells of slightly less and more volume with the shape and atoms relaxed, at 0 K", "program": "dft", "known_error": "In our tests of r²SCAN on three strongly magnetic metals, the net moment's fall with pressure was within 12% of the measured one in two of them, but three times too small in YFe₂, and in 29 crystals whose d ln m/d ln V was 1 or more, another meta-GGA found no magnetic order in half, and typically differed by a factor of two in the rest."}, "notes": ["The values leave out spin–orbit coupling.", "The remaining notes are on the crystal's structure and ground state.", "r²SCAN can choose the wrong magnetic order in a metal."], "caution": "The crystal's structure or ground state is in some doubt; see the notes after the results.", "values": {"log_moment_slope_with_log_volume": 0.02, "hydrostatic_bulk_modulus_GPa": 95.3}, "structure": {"cell": {"a": 7.31, "b": 4.646, "c": 7.942}, "sites": [["Gd", "4c", -0.0109, 0.25, 0.2048], ["Pd", "4c", 0.2022, 0.25, 0.5838], ["Sn", "4c", 0.308, 0.25, 0.912]], "relaxed_in": "r²SCAN", "starting_structure": "a measured one from the Crystallography Open Database"}, "ground_state": {"method": "r²SCAN", "program": "dft", "energy_above_hull_meV_per_atom": 0, "magnetic_order": "antiferromagnetic"}, "notes_on_the_results": {"notes": ["With 2% less and more volume (steps of 0.02 in ln V), and the shape and atoms relaxed, in the same magnetic order, the pressure changes by +2.00 and −1.82 GPa, which is a bulk modulus of 95.3 GPa. Each 1% of volume changes a by 0.46%, b by 0.30% and c by 0.23%.", "The integral of the spin density's size, which is 2.46 μB per atom, changes by −0.04% when squeezed and by +0.04% when stretched, so d ln m/d ln V is 0.02.", "The remaining notes are on the crystal's structure and ground state.", "Learned potentials relaxed some other structures of this formula and put them higher, and DFT didn't calculate them, so one may still be lower."]}, "run_times": {"this_property": ["r²SCAN relaxation in a fixed cell, 9 runs (24 atoms, 160 k-points, spin-polarised): from 60 s (2 steps) to 7.1 min (4 steps) on 16 vCPUs, summing to 23 min."]}}